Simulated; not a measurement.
{"formula": "ScCrO3", "space_group": "Pnma", "property": "refractive index and optical absorption", "method": {"name": "r²SCAN+U by independent particles, moved to HSE06's gap, without excitons, local fields, phonons or spin–orbit coupling", "program": "dft", "known_error": "We have no test on magnets, and in our tests on 54 other crystals with direct gaps over 1.2 eV, it missed the refractive index measured below the gap by 3% on average."}, "notes": ["In a magnet one shift for all transitions is crude, and those within an ion's own shell, which colour many such crystals, are missing.", "The onsets share the error of HSE06's gap. In our tests on 44 magnetic insulators of 3d metals, HSE06 missed the measured gap, mostly an edge of absorption, by 0.7 eV on average, and was usually too wide.", "Coordinates of k are in the reciprocal axes of the conventional cell.", "The remaining notes are on the crystal's structure and ground state.", "In our tests on oxides, the gap in r²SCAN with a U missed measured ones by 0.5 eV on average, and was about as often too wide as too narrow.", "r²SCAN+U can choose the wrong magnetic order, or give one to a crystal that really has none."], "values": {"refractive_index_at_long_wavelengths": 2.17, "electronic_permittivity": 4.7, "refractive_index_at_589_nm": 2.22, "refractive_index_at_589_nm_by_polarisation": {"along a": 2.25, "along b": 2.19, "along c": 2.22}, "birefringence_at_long_wavelengths": 0.061, "birefringence_at_589_nm": 0.064, "abbe_number": 32, "onset_of_direct_absorption_at_1_per_μm_eV": 4.61, "onset_above_band_gap_eV": 0.26, "onset_of_direct_absorption_at_10_per_μm_eV": 4.96, "direct_absorption_at_589_nm_per_μm": 0, "efficiency_of_an_ideal_solar_cell_0.5_μm_thick_by_direct_absorption_percent": 0.0}, "structure": {"cell": {"a": 5.359, "b": 7.403, "c": 5.025}, "sites": [["Sc", "4c", 0.0717, 0.25, 0.4749], ["Cr", "4a", 0, 0, 0], ["O", "4c", 0.4395, 0.25, 0.6387], ["O", "8d", 0.191, 0.57, 0.6846]], "relaxed_in": "r²SCAN+U (U = 1 eV on Cr)", "starting_structure": "a calculated one from the Materials Project"}, "ground_state": {"method": "r²SCAN+U", "program": "dft", "energy_above_hull_meV_per_atom": 23, "magnetic_order": "antiferromagnetic"}, "notes_on_the_results": {"notes": ["Every transition is moved up by 1.45 eV, which makes the least direct gap 4.35 eV, as in HSE06. That is also its band gap.", "The transition across r²SCAN+U's least direct gap, at the zone-boundary point k = (0.5, 0, 0.5), is forbidden or nearly so: its Kane energy 2|p|²/m is under 0.01 eV. The first transition at that point whose mean Kane energy is 1 eV or more lies 2.25 eV higher.", "Some polarisation reaches 1 per μm at 4.52 eV, and at 4.67 eV all of them do, a spread of 0.15 eV. By axis, it is first reached at 4.52 eV along a, 4.67 eV along b and 4.63 eV along c.", "Up to 11 eV, the mean ε₂, smoothed, has a peak of 8.4 at 7.8 eV."]}, "run_times": {"this_property": ["HSE06 single point with band energies (20 atoms, 32 k-points, bands at 1 k-point, spin-polarised): 2.1 min on 16 vCPUs (AMD EPYC).", "r²SCAN+U single point with independent-particle optics, 2 runs (20 atoms, 200 k-points, spin-polarised): 40 s (1 k-point for the optics, 69 empty bands) and 17 min (89 empty bands) on 16 vCPUs (AMD EPYC).", "Together these used 5.4 vCPU-hours."]}}